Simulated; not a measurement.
{"formula": "Sc3Pd4Cd", "space_group": "R-3m", "property": "electric field gradients and quadrupole couplings", "method": {"name": "r²SCAN", "program": "our DFT code", "known_error": "In our tests on 74 crystals, 83 quadrupole couplings of various elements lay typically 10% from the measured ones, and within 25% four times in five, though small ones can be far off."}, "notes": ["The gradients are for atoms at rest. Vzz is the tensor's principal value of largest size. A coupling is the size of eQVzz/h, for the isotope's tabulated quadrupole moment Q (Stone, IAEA, INDC(NDS)-0833, 2021). A site's number counts its element's sites in the structure's order."], "caution": "Some of these results are doubtful; see the notes after them.", "values": {"sites": {"Sc1": {"Vzz_1e21_V_per_m2": 0.26, "asymmetry": 0.0, "Vzz_axis": "along c (towards a neighbouring Pd)", "isotope": "45Sc", "quadrupole_coupling_size_MHz": 1.38, "highest_NQR_line_MHz": 0.296}, "Sc2": {"Vzz_1e21_V_per_m2": 0.48, "asymmetry": 0.0, "Vzz_axis": "along c (towards a neighbouring Pd)", "isotope": "45Sc", "quadrupole_coupling_size_MHz": 2.57, "highest_NQR_line_MHz": 0.55}, "Pd1": {"Vzz_1e21_V_per_m2": 5.53, "asymmetry": 0.0, "isotope": "105Pd", "quadrupole_coupling_size_MHz": 88.2, "highest_NQR_line_MHz": 26.5}, "Pd2": {"Vzz_1e21_V_per_m2": -1.7, "asymmetry": 0.0, "isotope": "105Pd", "quadrupole_coupling_size_MHz": 27.2, "highest_NQR_line_MHz": 8.15}, "Cd": {"Vzz_1e21_V_per_m2": -0.41, "asymmetry": 0.0}}}, "structure": {"cell": {"a": 4.635, "c": 22.627}, "sites": [["Sc", "3a", 0, 0, 0], ["Sc", "6c", 0, 0, 0.2454], ["Pd", "6c", 0, 0, 0.1196], ["Pd", "6c", 0, 0, 0.3711], ["Cd", "3b", 0, 0, 0.5]], "relaxed_in": "r²SCAN", "starting_structure": "a calculated one from the Alexandria database"}, "ground_state": {"method": "r²SCAN", "program": "our DFT code", "energy_above_hull_meV_per_atom": 0, "magnetic_order": "none"}, "notes_on_the_results": {"notes": ["The gradient at Pd1 and Pd2 is what is left of large parts that cancel. In our repeats of gradients over 0.3 × 10²¹ V/m² that passed our other checks, our DFT code's and VASP's sizes differed by over a quarter at 3 of 36 sites of Pd and 12 of 55 of Pt.", "At Pd1, Pd2 and Cd, a coarser mesh of k-points may change the gradient by up to a quarter, or by 0.04 × 10²¹ V/m² where it is small."]}, "run_times": {"this_property": ["Our DFT code, r²SCAN single point with electric field gradients (8 atoms, 2,916 k-points): 11 s on 16 vCPUs (Intel Xeon).", "Our DFT code, r²SCAN single point with electric field gradients (8 atoms, 1,372 k-points): 28 s on 4 vCPUs (Intel Xeon).", "Together these used 4.8 vCPU-minutes."]}}